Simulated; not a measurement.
{"material": "amorphous Si₇₅Ti₁₉Zn₆ oxide", "family": "silicate glasses and oxynitrides", "design": {"base": "Si", "second": "Zn", "second_percent": 6, "third": "Ti", "third_percent": 19, "fourth": null, "fourth_percent": 0, "nitrogen": 0}, "nominal_atomic_percent": {"O": 65.99, "Si": 25.51, "Ti": 6.46, "Zn": 2.04}, "method": "The learned potential PET-MAD-S 1.6 cooled 6 melts of about 100 atoms (starting temperature 4000 to 4400 K) at 88 to 97 K/ps, with its pressure corrected to DFT's, to 45% of their starting temperature, and then to 300 K in a few ps. r²SCAN+rVV10 then relaxed each glass's atoms and volume at 0 K. Springs kept the hot anions from pairing. So fast a quench leaves more disorder than a real glass has, and the composition may really crystallise or unmix. VASP then calculated the cells in r²SCAN+rVV10 at one k-point, without spin. A cell counts as relaxed if no force is over 0.15 eV/Å. A learned potential proposes how the ions follow a strain or a field, and directions in which it slides are pinned. That can leave one cell's modulus a fifth too high. The moduli are Voigt's averages, an upper bound. Neighbours are counted within 1.32 times the cation's usual distance to its three nearest anions, and their means are over the cations. The mean bond length averages each kind of bond's median. The formation energy is from the elements' crystals and molecules, whose runs had their own cutoff and k-meshes, with no correction. The electrons' responses are plain r²SCAN's. The spectrum is of independent electrons on a finer mesh, with the empty bands raised by HSE06's shift. Tauc's line is fitted where α is 30,000 to 200,000 per cm, and no gap is given where it ends well below the cells' lowest transitions. The index is at 633 nm, from ε∞ in a finite field, with that spectrum's dispersion.", "check_against_measurements": {"summary": "Against measurements on dense films and bulk glasses of oxides and oxynitrides, this method's mean error, and its root-mean-square error in a change, were: density 1% low and 5% (45 cases); Young's modulus 18% low and 21% (29 cases); index 1% high and 3% (34 cases); dielectric constant κ 3% low and 37% (76 cases); Tauc gap 13% low and 23% (31 cases, and 1 with no value). Over amorphous materials of all sorts, they were 1% high and 2% for 50 bond lengths, and 1% high and 13% for 53 coordination numbers. No formation energy or thermal conductivity was compared.", "properties": {"density": {"bar": "met", "least_change_taken_as_resolved": "12%"}, "Young's modulus": {"bar": "missed, with an error in a change of 21% (23% among films), against a bar of 11% and 64% for predicting no change", "least_change_taken_as_resolved": "26%"}, "refractive index": {"bar": "missed, with an error in a change of 4.1% among films, against a bar of 3.5% and 19% for predicting no change", "least_change_taken_as_resolved": "7%"}, "dielectric constant κ": {"bar": "missed, with an error in a change of 37% (45% among films), against a bar of 15% and 90% for predicting no change", "least_change_taken_as_resolved": "57%"}, "Tauc gap": {"bar": "missed, with an error in a change of 23%, against a bar of 9% and 39% for predicting no change", "least_change_taken_as_resolved": "26%"}, "mean bond length": {"bar": "missed, with an error in a change of 2.7% among films, against a bar of 2% and 22% for predicting no change", "least_change_taken_as_resolved": "4%"}, "mean coordination number": {"bar": "missed, with an error in a change of 13% (15% among films), against a bar of 10% and 69% for predicting no change", "least_change_taken_as_resolved": "17%"}}}, "density_g_per_cm3": {"mean": 2.577, "standard_error": 0.042, "cells": 6}, "youngs_modulus_gpa": {"mean": 66.833, "standard_error": 4.56, "cells": 6}, "refractive_index": {"mean": 1.609, "standard_error": 0.013, "cells": 4}, "static_dielectric_constant": {"mean": 5.485, "standard_error": 0.183, "cells": 4}, "tauc_gap_ev": {"mean": 4.918, "standard_error": 0.135, "cells": 4}, "mean_coordination": {"mean": 4.123, "standard_error": 0.026, "cells": 6}, "mean_bond_length_angstrom": {"mean": 1.688, "standard_error": 0.003, "cells": 6}, "formation_energy_ev_per_atom": {"mean": -2.955, "standard_error": 0.004, "cells": 6}, "reuss_lower_bound_on_youngs_modulus_gpa": 58.015, "neighbours": {"O": {"Si": {"number": 1.548, "median_distance_angstrom": 1.622}, "Ti": {"number": 0.462, "median_distance_angstrom": 1.84}, "Zn": {"number": 0.114, "median_distance_angstrom": 1.98}}, "Si": {"O": {"number": 4.013, "median_distance_angstrom": 1.622}}, "Ti": {"O": {"number": 4.667, "median_distance_angstrom": 1.84}}, "Zn": {"O": {"number": 3.75, "median_distance_angstrom": 1.98}}}, "spectrum": {"note": "Near and below the gap it includes the defect states that so fast a quench leaves.", "photon_energy_ev": [3.9, 4.4, 4.9, 5.4, 5.9, 6.4, 6.9, 7.4, 7.9], "epsilon_2": [0.0, 0.004, 0.037, 0.19, 0.831, 1.213, 1.307, 1.283, 1.411]}, "notes_on_the_results": {"remarks": ["HSE06's highest filled and lowest empty levels at Γ, which may be a defect's, lie 4.57, 4.81, 4.40, 4.20 eV apart in the cells. It puts the six levels on each side of the gap 1.35 eV further apart, on average, than r²SCAN does.", "Tauc's line is fitted to the cells' mean r²SCAN spectrum of independent electrons, raised by that much, where α is 30,000 to 200,000 cm⁻¹. α first reaches 10,000 cm⁻¹ at 5.10 eV and 100,000 cm⁻¹ at 5.80 eV.", "The cells' own indices are 1.643, 1.615, 1.587, 1.589, and those cells' mean density is 2.571 g/cm³."]}, "run_times": ["melt and quench on the learned potential PET-MAD-S 1.6 (with VASP's single points, to correct its pressure), 6 runs (97 to 100 atoms): 5,844 to 6,441 s each on 4 vCPUs (AMD EPYC).", "r²SCAN+rVV10 relaxation in VASP, 6 runs (97 to 100 atoms): 551 to 1,264 s each on 16 vCPUs (AMD EPYC, Intel Xeon).", "r²SCAN response to a field in VASP, 4 runs (97 to 100 atoms): 991 to 2,124 s each on 16 vCPUs (AMD EPYC, Intel Xeon).", "r²SCAN+rVV10 force constants in VASP, 4 runs (97 to 100 atoms): 1,190 to 1,680 s each on 16 vCPUs (AMD EPYC).", "r²SCAN+rVV10 elastic constants in VASP, 6 runs (97 to 100 atoms): 1,952 to 2,850 s each on 16 vCPUs (AMD EPYC, Intel Xeon).", "HSE06 levels in VASP, 4 runs (97 to 100 atoms): 150 to 243 s each on 16 vCPUs (AMD EPYC, Intel Xeon).", "r²SCAN optical spectrum in VASP, 4 runs (97 to 100 atoms): 570 to 706 s each on 16 vCPUs (AMD EPYC, Intel Xeon).", "r²SCAN response to a field in VASP (again, by damped steps, as the Born charges had missed their sum rule), 3 runs (100 atoms): 1,941 to 2,427 s each on 16 vCPUs (AMD EPYC)."]}